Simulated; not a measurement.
{"formula": "WMo2S6", "space_group": "P3m1", "property": "band gap under pressure", "method": {"name": "r²SCAN+rVV10, from cells of slightly less and more volume with the shape and atoms relaxed, at 0 K", "program": "dft", "known_error": "In our tests of r²SCAN on nine mostly stiff crystals without moments, the gap's dE/d ln V was on average 1.0 eV from the measured one and its dE/dP 7 meV per GPa, though a soft crystal's error per GPa can be many times that."}, "notes": ["Its molecules, chains or layers are only weakly bound to one another, so the modulus, and any slope per GPa, is rough.", "The slopes leave out spin–orbit coupling, which can change them."], "caution": "Some of these results are doubtful; see the notes after them.", "values": {"gap_slope_with_pressure_meV_per_GPa": null, "gap_slope_with_log_volume_eV": null, "least_direct_gap_slope_with_log_volume_eV": -1.24, "hydrostatic_bulk_modulus_GPa": 36.1}, "structure": {"cell": {"a": 3.171, "c": 19.266}, "sites": [["W", "1a", 0, 0, 0], ["Mo", "1a", 0, 0, 0.3538], ["Mo", "1b", "1/3", "2/3", 0.6765], ["S", "1a", 0, 0, 0.5958], ["S", "1a", 0, 0, 0.7573], ["S", "1b", "1/3", "2/3", 0.0811], ["S", "1b", "1/3", "2/3", 0.273], ["S", "1b", "1/3", "2/3", 0.4346], ["S", "1b", "1/3", "2/3", 0.9189]], "relaxed_in": "r²SCAN+rVV10", "starting_structure": "a calculated one from the Alexandria database"}, "ground_state": {"method": "r²SCAN+rVV10", "program": "dft", "energy_above_hull_meV_per_atom": 8, "band_gap_eV": 1.08, "band_gap_with_spin_orbit_eV": 1.07, "magnetic_order": "none"}, "notes_on_the_results": {"notes": ["With 2% less and more volume (steps of 0.02 in ln V), and the shape and atoms relaxed, the pressure changes by +0.84 and −0.60 GPa, which is a bulk modulus of 36.1 GPa. Each 1% of volume changes a by 0.10% and c by 0.79%.", "The r²SCAN+rVV10 gap changes by −39 meV when squeezed and by +16 meV when stretched. Those make no single slope, as the bottom of the conduction bands moves to another k-point when squeezed. The squeezed side alone gives a dE/d ln V of 1.97 eV and the stretched side 0.81, and neither counts as a result.", "The least direct gap changes by +24 meV when squeezed and by −25 meV when stretched, so its dE/d ln V is −1.24 eV and its dE/dP is 34.5 meV per GPa.", "A small strain leads to a lower energy, so the structure may be unstable, and these results are for it with its symmetry kept.", "The remaining notes are on the crystal's structure and ground state.", "At its size, the gap in r²SCAN+rVV10 is typically 20 to 40% too narrow, by our tests, and can be under half the real one."]}, "run_times": {"this_property": ["r²SCAN+rVV10 relaxation in a fixed cell, 7 runs (9 atoms, 288 k-points): from 8 s (2 steps) to 14 s (4 steps) on 16 vCPUs (AMD EPYC), summing to 74 s.", "r²SCAN+rVV10 single point with band energies, 3 runs (9 atoms, 98 k-points): from 11 s (bands at 28 k-points) to 14 s (bands at 29 k-points) on 4 vCPUs (AMD EPYC), summing to 36 s.", "Together these used 22 vCPU-minutes."]}}